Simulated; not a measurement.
{"fragment": "cyclo[CH(SiH3)CHCHCHCH]", "formula": "SiC5H8", "face": "MnP-type RhSi(011)", "about": "Part of a network of reactions for the thermal atomic layer deposition of RhSi on itself. The slab was cut from the crystal at rev-vdW-DF2's lattice (a = 5.570, b = 3.107, c = 6.393 Å), and is 7.0 Å thick, with its lowest 50% of atoms held and Si outermost. In rev-vdW-DF2 it had the lowest surface energy of 38 endings of 9 low-index faces that aren't polar, each in its smallest cell, at chemical potentials midway between those of the film's equilibria with its two neighbouring solids. In rev-vdW-DF2's tests of this slab with Cl, CO and an adatom, a finer k-mesh than the energies' moved an energy of adsorption by up to 0.02 eV (1.2%), and more held layers by 0.05 eV (3.8%), where the percentages are of those energies' mean size. The film is taken to be this form of the crystal, though it may grow in another, or be amorphous.", "method": "Plane-wave PAW DFT. rev-vdW-DF2 made the structures and vibrations, from starts that learned potentials proposed, and r²SCAN+rVV10, optB88-vdW and RPBE are single points on those structures. optB88-vdW is close kin to rev-vdW-DF2, so their agreement shows little, and RPBE has no dispersion, so it binds large fragments too weakly. A star marks what is adsorbed. Each fragment is alone in its cell on a clean face, where a film that grows is crowded and rough. Energies are electronic, with no zero-point energy unless they say so. The slab is Rh48Si48, with its lowest 48 atoms held, in a cell of 1.58 nm² by 25 Å, with a dipole correction. Its k-mesh is 2×2 shifted for structures and 2×2 shifted for energies, which are extrapolated from a Gaussian smearing of 0.2 eV. Each energy had a search for lower electronic states. rev-vdW-DF2's also tested for a magnet, and the other methods have spin only where it found one. Free molecules and solids were relaxed in rev-vdW-DF2 too, in cells and meshes of their own, and each method has one cutoff for them and the slab. Atoms count as bonded within 1.22 times the sum of their covalent radii plus 0.1 Å, and hollows of different stacking aren't told apart. Wavenumbers are with the slab held still, so by the reduced mass the stretch of a bond to one of its atoms is too low, by up to about half where that atom is much the lighter.", "search": "The learned potential PET-MAD relaxed 112 starts, which were made by bringing the free molecule down onto the face, and as that could put its centre on the slab, 72 more that were docked. It then tried 96 changes to the lowest. Another learned potential relaxed 144 more starts. DFT relaxed 5 of the proposed structures.", "known_errors": ["Against 9 binding energies of H, O and small molecules on Ru, Rh and Ir, derived from measurements, the mean absolute error was 0.33 eV (29% of the mean size) in rev-vdW-DF2, 0.49 (43%) in r²SCAN+rVV10, 0.33 (29%) in optB88-vdW and 0.29 (25%) in RPBE. In rev-vdW-DF2, all of them were too strong. RPBE's error is mostly that of NH₃ and two alkanes, which it binds too weakly or not at all. In rev-vdW-DF2, 7 differences between them of over 0.2 eV (0.61 on average) were 25% off, and 100% had the right sign. So rev-vdW-DF2 missed our pass mark (0.2 eV and 25%, with differences under 50% off and 85% right in sign). Trends between faces are barely tested. No measured case had a halogen, a precursor or a large ligand, or was on Mo or a compound.", "A random 75 early fragments were searched again, about three times as hard and from another seed. In rev-vdW-DF2 that found a state over 0.1 eV lower (3% of a mean formation energy) in 6 of them, by at most 0.8 eV. The larger ones among them had had about 50 to 65 starts on PET-MAD, where later ones have 112."], "first_starts_that_became_something_else_on_PET-MAD": {"cyclo[CH(SiH2)CHCHCHCH]* + H*": 23, "(Cp)* + SiH2* + H*": 2}, "adsorption_energy_eV": {"reaction": "cyclo[CH(SiH3)CHCHCHCH](g) → cyclo[CH(SiH3)CHCHCHCH]*", "rev-vdW-DF2": -1.83, "r²SCAN+rVV10": -2.1, "optB88-vdW": -1.66, "RPBE": -0.18, "range": "1.92 eV, 133% of their mean size (0.44 eV without RPBE)", "signs": "agree"}, "formation_energy_eV": {"reaction": "SiH4(g) + 5 CH4(g) → cyclo[CH(SiH3)CHCHCHCH]* + 8 H2(g)", "rev-vdW-DF2": 4.16, "r²SCAN+rVV10": 4.67, "optB88-vdW": 4.31, "RPBE": 6.49, "range": "2.33 eV, 47% of their mean size (0.51 eV without RPBE)", "signs": "agree"}, "desorption": {"about": "Whole, by detailed balance with an ideal gas, assuming that every collision sticks with no barrier, on 15 sites a nm². It may react sooner. The adsorbate's atoms vibrate harmonically on a rigid slab, with imaginary modes and those under 50 cm⁻¹ raised to that, which understates the entropy of what is loosely bound.", "°C": [200, 300, 400], "rev-vdW-DF2_zero_point_change_on_adsorbing_eV": -0.03, "free_energy_of_adsorption_at_10_Pa_eV": {"rev-vdW-DF2": [-0.35, -0.03, 0.28], "r²SCAN+rVV10": [-0.62, -0.3, 0.01], "optB88-vdW": [-0.18, 0.14, 0.45]}, "log10_rate_constant_per_s": {"rev-vdW-DF2": [0.2, 3.6, 5.9], "r²SCAN+rVV10": [-2.7, 1.2, 3.9], "optB88-vdW": [2.0, 5.1, 7.2], "range": [4.7, 3.9, 3.3]}, "unbound_at_this_structure_or_too_weakly_bound_for_a_rate_in": ["RPBE"]}, "in_rev-vdW-DF2": {"bonded": "Si to 1 Rh; H to 2 Rh; C to 1 Si (×2); C to 1 Rh (×2)", "bonds_to_the_slab_Å": {"Si1–Rh(s)": [2.48], "H3–Rh(s)": [1.77, 1.8], "C7–Si(s)": [1.93], "C9–Rh(s)": [2.37], "C11–Rh(s)": [2.38], "C13–Si(s)": [1.96]}, "own_bonds_Å": {"Si1–H2": 1.5, "Si1–H3": 1.89, "Si1–H4": 1.5, "Si1–C5": 1.89, "C5–C7": 1.56, "C7–C9": 1.51, "C9–C11": 1.4, "C5–C13": 1.56, "C11–C13": 1.51}, "bader_charge_e": -1.06, "bader_charges_e": {"Si1": 2.22, "C5": -0.62, "C7": -0.58, "C9": -0.1, "C11": -0.1, "C13": -0.56}, "work_function_eV": {"clean": 4.84, "with_it": 4.47}, "d_band_centre_of_the_bonded_atoms_when_clean_eV": -2.06, "largest_move_of_a_slab_atom_Å": 0.33, "wavenumbers_cm-1": "107 125 161 240 247 258 342 377 392 501 511 611 636 688 722 741 783 799 869 882 908 924 930 979 1000 1011 1018 1046 1084 1143 1210 1214 1219 1271 1407 2098 2107 2919 2986 2990 2999 3046", "poses_and_their_eV_above_it_on_the_structures_mesh": [["Si to 1 Rh; H to 2 Rh; C to 1 Si (×2); C to 1 Rh (×2)", 0.0], ["H to 1 Rh; C to 1 Si (×2); C to 1 Rh (×2)", 0.19], ["C to 1 Si (×2); C to 1 Rh (×2)", 0.21], ["C to 1 Si (×2)", 0.46]], "structure_Å": "Si1 0.00 0.00 1.96; H2 1.30 0.53 2.49; H3 0.99 -0.42 0.41; H4 -0.14 -1.41 2.47; C5 -1.33 1.19 2.59; H6 -1.35 1.20 3.70; C7 -2.75 0.87 2.05; H8 -3.41 0.40 2.78; C9 -3.25 2.20 1.54; H10 -4.32 2.43 1.50; C11 -2.25 3.17 1.56; H12 -2.46 4.24 1.52; C13 -0.94 2.61 2.07; H14 -0.45 3.25 2.81; Rh(s) -0.38 0.28 -0.47; Rh(s) 2.28 -0.71 -0.82; Si(s) -2.65 0.00 0.32; Rh(s) -2.41 2.36 -0.67; Si(s) -0.13 2.66 0.29"}, "doubts": ["Some of these results are doubtful; see the notes after them."], "notes_on_the_results": {"doubts": ["It has a pose 0.12 eV lower in rev-vdW-DF2 that counts as broken, though its Si–H distance is only 1.97 Å, so its energy depends on where a bond is taken to end.", "In DFT 1 of its 5 starts didn't stay whole, and the lowest of those became cyclo[CH(SiH2)CHCHCHCH]* + H*, so this minimum may be a high and short-lived one, whose energy is no guide to how strongly the face binds it."]}, "run_times": ["a search for a fragment's poses with the learned potential PET-MAD (110 atoms): 1,550 s on 16 vCPUs (Intel Xeon).", "relaxations with a learned potential, and not DFT (110 atoms): 29 s on one shared H100.", "rev-vdW-DF2 relaxation of a slab, 6 runs (96 to 110 atoms): 34 to 224 s each on 16 vCPUs (AMD EPYC, Intel Xeon).", "rev-vdW-DF2 single point on a slab, with a search for lower electronic states, 3 runs (96 to 110 atoms): 30 to 259 s each on 16 vCPUs (AMD EPYC).", "r²SCAN+rVV10 single point on a slab, with a search for lower electronic states, 2 runs (96 to 110 atoms): 138 to 142 s each on 16 vCPUs (AMD EPYC).", "optB88-vdW single point on a slab, with a search for lower electronic states, 2 runs (96 to 110 atoms): 26 to 66 s each on 16 vCPUs (AMD EPYC, Intel Xeon).", "RPBE single point on a slab, with a search for lower electronic states, 2 runs (96 to 110 atoms): 19 to 27 s each on 16 vCPUs (AMD EPYC).", "rev-vdW-DF2 force constants of an adsorbate by finite differences in the DFT code, 3 runs (110 atoms): 569 to 831 s each on 16 vCPUs (AMD EPYC, Intel Xeon)."]}